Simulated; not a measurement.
{"formula": "Tl7SbH12", "space_group": "Pm", "property": "relaxed structure and formation energy", "method": {"name": "r²SCAN", "program": "dft", "known_error": "On layered and molecular crystals in our tests, it missed measured formation enthalpies by 0.09 eV per atom on average, and without dispersion forces made volumes 4% too large. Its competing phases and elements may have used any of our builds. Put on one zero, their energies agreed within 0.13 meV per atom in nine of ten, but about one magnetic run in fifty ended in another state."}, "notes": ["DFT took every step of the relaxation. No distortion of lower symmetry was looked for, except any that an order of spins or orbitals brings, so the crystal may be unstable against one.", "The values with spin–orbit coupling rest on a further run, with no atom moved. All the others leave it out.", "The hull is built from a list of measured and predicted phases of these elements, in the same method. Most of those were relaxed by a learned potential and then loosely by DFT, which in a few left the potential's cell as it was.", "Without spin–orbit coupling, which lowers free atoms of Tl, Pb, Bi and Po, the cohesive energy is too high.", "The states at the Fermi level are averaged over about 0.1 eV.", "The formation energy leaves out zero-point energy, which matters with so much hydrogen.", "A label such as Tl1 counts that element's sites, in the structure's order.", "The formation energy is relative to hcp Tl, rhombohedral Sb and H₂ molecules.", "Our list of phases has no other structure of this formula, so none was compared."], "structure": {"cell": {"a": 7.962, "b": 4.322, "c": 13.309, "beta": 97.7}, "sites": [["Tl", "1a", 0, 0, 0], ["Tl", "1a", 0.1244, 0, 0.7463], ["Tl", "1a", 0.3836, 0, 0.1025], ["Tl", "1a", 0.5789, 0, 0.8655], ["Tl", "1b", 0.4094, 0.5, 0.6896], ["Tl", "1b", 0.6912, 0.5, 0.0571], ["Tl", "1b", 0.8463, 0.5, 0.7935], ["Sb", "1b", 0.2892, 0.5, 0.921], ["H", "1a", 0.2585, 0, 0.4706], ["H", "1a", 0.2801, 0, 0.4179], ["H", "1a", 0.6835, 0, 0.5107], ["H", "1a", 0.6897, 0, 0.5669], ["H", "1a", 0.7995, 0, 0.2826], ["H", "1a", 0.8721, 0, 0.324], ["H", "1b", 0.1154, 0.5, 0.2423], ["H", "1b", 0.1395, 0.5, 0.2982], ["H", "1b", 0.5379, 0.5, 0.3292], ["H", "1b", 0.5392, 0.5, 0.3852], ["H", "1b", 0.9462, 0.5, 0.464], ["H", "1b", 0.9892, 0.5, 0.5172]], "relaxed_in": "r²SCAN", "before_relaxation": {"source": "a calculated one from the Alexandria database", "space_group": "P1", "cell": {"a": 4.606, "b": 7.78, "c": 10.917, "alpha": 107.96, "beta": 90.4, "gamma": 90.48}, "sites": [["Tl", "1a", 0, 0, 0], ["Tl", "1a", 0.0008, 0.4336, 0.1175], ["Tl", "1a", 0.0037, 0.8936, 0.3089], ["Tl", "1a", 0.0069, 0.3794, 0.4404], ["Tl", "1a", 0.4999, 0.7296, 0.0715], ["Tl", "1a", 0.5063, 0.6338, 0.3832], ["Tl", "1a", 0.507, 0.121, 0.5149], ["Sb", "1a", 0.503, 0.1723, 0.2215], ["H", "1a", 0.0014, 0.8393, 0.6251], ["H", "1a", 0.002, 0.2244, 0.8027], ["H", "1a", 0.0093, 0.8579, 0.6971], ["H", "1a", 0.0104, 0.2031, 0.7306], ["H", "1a", 0.0137, 0.5361, 0.743], ["H", "1a", 0.0146, 0.589, 0.8136], ["H", "1a", 0.5011, 0.0826, 0.8396], ["H", "1a", 0.5017, 0.0252, 0.7701], ["H", "1a", 0.5069, 0.3784, 0.772], ["H", "1a", 0.5081, 0.6699, 0.6801], ["H", "1a", 0.5159, 0.4177, 0.8444], ["H", "1a", 0.5174, 0.7081, 0.7524]]}}, "values": {"formation_energy_eV_per_atom": 0.05, "energy_above_hull_meV_per_atom": 59, "cohesive_energy_eV_per_atom": 2.21, "band_gap_eV": 0.0, "states_at_fermi_level_per_eV_per_atom": 0.18, "unenhanced_sommerfeld_coefficient_mJ_per_K2_per_mol_of_atoms": 0.42, "density_g_per_cm3": 5.72, "volume_Å3_per_atom": 22.69, "magnetic_order": "none", "formation_energy_with_spin_orbit_eV_per_atom": 0.053, "band_gap_with_spin_orbit_eV": 0.0, "states_at_fermi_level_with_spin_orbit_per_eV_per_atom": 0.18, "dimensions_of_bonding": 2, "is_polar": true, "nearest_neighbours_Å": {"H–H": 0.74, "Tl–Tl": 3.17, "Tl–Sb": 3.25}, "neighbours": {"Tl1": "7 Tl at 3.17 to 3.64 Å and 2 Sb at 3.42 Å", "Tl2": "6 Tl at 3.22 to 3.75 Å and 2 Sb at 3.31 Å", "Tl3": "4 Tl (1 at 3.17, 2 at 3.38 and 1 at 3.70 Å) and 2 Sb at 3.25 Å", "Tl4": "9 Tl at 3.27 to 3.75 Å and 2 Sb at 3.32 Å", "Tl5": "5 Tl (2 at 3.29, 2 at 3.34 and 1 at 3.57 Å) and 1 Sb at 3.34 Å", "Tl6": "6 Tl (2 at 3.37, 2 at 3.38 and 2 at 3.43 Å) and 1 Sb at 3.46 Å", "Tl7": "7 Tl at 3.22 to 3.58 Å and 1 Sb at 3.70 Å", "Sb": "11 Tl at 3.25 to 3.70 Å", "H1, H2, H3, H4, H5, H6, H7, H8, H9, H10, H11 and H12": "1 H at 0.74 Å"}, "lowest_mixture_of_other_formulas": [{"formula": "H2", "share_of_atoms": 0.6}, {"formula": "Tl3Sb", "space_group": "P6_3/m", "share_of_atoms": 0.2, "formation_energy_eV_per_atom": -0.049, "structure_is_from": "our own calculations"}, {"formula": "Tl", "share_of_atoms": 0.2}], "energy_above_that_mixture_meV_per_atom": 59}, "notes_on_the_results": {"notes": ["The crystal's relaxation began in space group P1 with 20 atoms in the primitive cell, and ended within 0.03 Å of the higher symmetry of space group Pm.", "The strongest bonds, judged by their lengths, form layers and separate H₂ groups, and the shortest contact between those is H–H at 2.83 Å. That joins two of one kind of part, and not parts of different kinds.", "No moments survive from a start with parallel spins."]}, "run_times": {"relaxation_and_ground_state": ["The learned potential PET-MAD, first guess at the structure, which DFT may not use (20 atoms): 20 s on 4 vCPUs (Intel Xeon).", "r²SCAN single point, 6 runs (20 atoms): from 13 s (80 k-points, light settings) to 27 s (80 k-points, spin-polarised, light settings) on 16 vCPUs (Intel Xeon), summing to 2.0 min.", "r²SCAN relaxation, 7 runs (20 atoms): from 18 s (32 k-points, 6 steps) to 4.0 min (210 k-points, 8 steps) on 16 vCPUs (Intel Xeon), summing to 16 min.", "r²SCAN single point with band energies (20 atoms, 112 k-points, bands at 244 k-points): 71 s on 16 vCPUs (Intel Xeon).", "r²SCAN single point with density of states (20 atoms, 48 k-points, 384-point k-mesh for the density of states): 14 s on 16 vCPUs (AMD EPYC).", "r²SCAN+SOC single point with density of states (20 atoms, 48 k-points, 384-point k-mesh for the density of states): 1.7 min on 16 vCPUs (Intel Xeon).", "Together these used 5.6 vCPU-hours."]}}